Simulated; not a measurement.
{"formula": "Ti2AlC", "space_group": "R3m", "property": "Raman spectrum", "method": {"name": "harmonic modes at Γ, from force constants by perturbation theory in r²SCAN", "program": "The DFT code, with our own scripts for the modes and their symmetries", "known_error": "In our tests on 8 metals, half of 23 measured Raman lines were met within 2.1%, but three were 13 to 15% off."}, "notes": ["Only a few kinds of bond are examined in naming a mode's motion, so it may also stretch others.", "The lines' areas aren't calculated.", "The k-points can move a metal's low modes far: in our tests a denser mesh raised one by half in one metal, and made a large imaginary one real in another."], "caution": "Some of these results are doubtful; see the notes after them.", "structure": {"cell": {"a": 3.049, "c": 20.66}, "sites": [["Ti", "3a", 0, 0, 0], ["Ti", "3a", 0, 0, 0.2224], ["Al", "3a", 0, 0, 0.4446], ["C", "3a", 0, 0, 0.6119]], "relaxed_in": "r²SCAN", "starting_structure": "a calculated one from the Alexandria database"}, "values": {"lines_allowed_by_symmetry": 6, "strongest_line_cm-1": null, "strongest_line_percent_of_area": null, "strongest_line_efficiency_1e-9_per_cm_per_sr": null, "total_efficiency_1e-9_per_cm_per_sr": null, "lines": [{"frequency_cm-1": 170, "symmetry": "E", "kinetic_energy_and_motion": "Al 80%, Ti 18%"}, {"frequency_cm-1": 270, "symmetry": "E", "kinetic_energy_and_motion": "Ti 100%"}, {"frequency_cm-1": 319, "symmetry": "A1", "kinetic_energy_and_motion": "Al 80%, Ti 19%"}, {"frequency_cm-1": 369, "symmetry": "A1", "kinetic_energy_and_motion": "Ti 100%"}, {"frequency_cm-1": 597, "symmetry": "A1", "kinetic_energy_and_motion": "C 90%; stretches Ti–C"}, {"frequency_cm-1": 653, "symmetry": "E", "kinetic_energy_and_motion": "C 89%; stretches Ti–C"}], "optical_modes_by_where_symmetry_allows_them": {"Raman and infrared": "3A1 + 3E"}}, "ground_state": {"method": "r²SCAN", "program": "dft", "energy_above_hull_meV_per_atom": 27, "magnetic_order": "none"}, "notes_on_the_results": {"notes": ["In r²SCAN the crystal has no gap, so any laser would be in resonance.", "A separate calculation of its harmonic spectrum, by frozen waves, found no imaginary mode at its own wavevectors.", "The remaining notes are on the crystal's structure and ground state.", "The crystal lies 27 meV per atom above another structure of this formula, one from the Materials Project in space group P6_3/mmc."]}, "run_times": {"this_property": ["r²SCAN DFPT Γ-point phonons with their ground state (4 atoms, 4,624 k-points): 16 min on 16 vCPUs (AMD EPYC)."]}}